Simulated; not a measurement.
{"formula": "CaCu2Ga5", "space_group": "Immm", "property": "plasma frequency and Fermi velocity", "method": {"name": "r²SCAN", "program": "The DFT code and BoltzTraP2 26.3.1", "known_error": "In our tests on 28 metals, its plasma frequencies missed the measured ones by 13% in the median and were mostly too high, most of all in the magnets Fe and FeSn, at 1.7 and 2.6 times the measured."}, "notes": ["BoltzTraP2 interpolated the bands from 645 irreducible k-points. The sums over the Fermi surface are at 300 K, without spin–orbit coupling. The plasma frequency is Drude's, unscreened. All electrons are taken to have one mean free path λ, which isn't calculated. Correlations that make electrons heavier are left out."], "values": {"plasma_frequency_eV": 5.66, "rms_fermi_velocity_1e5_m_per_s": 9.19, "resistivity_times_mean_free_path_1e-16_ohm_m2": 14.7, "lowest_plasma_frequency_eV": 4.89, "highest_plasma_frequency_eV": 6.66, "resistivity_times_mean_free_path_along_best_axis_1e-16_ohm_m2": 10.9, "resistivity_times_mean_free_path_along_worst_axis_1e-16_ohm_m2": 18.6}, "structure": {"cell": {"a": 3.96, "b": 7.094, "c": 9.697}, "sites": [["Ca", "2a", 0, 0, 0], ["Cu", "4j", 0.5, 0, 0.2534], ["Ga", "2d", 0.5, 0, 0.5], ["Ga", "8l", 0, 0.1914, 0.3513]], "relaxed_in": "r²SCAN", "starting_structure": "a calculated one from the Open Quantum Materials Database"}, "ground_state": {"method": "r²SCAN", "program": "dft", "energy_above_hull_meV_per_atom": 33, "magnetic_order": "none"}, "notes_on_the_results": {"notes": ["The plasma frequency is 6.66 eV along a, 5.27 along c and 4.89 along b, with a root mean square of 5.66. On their own k-mesh, these sums have 0.25 states per eV and atom at the Fermi level.", "The resistivity times λ is 10.9 × 10⁻¹⁶ Ω m² along a, 17.2 along c and 18.6 along b, with a harmonic mean of 14.7."]}, "run_times": {"this_property": ["r²SCAN single point with band energies (8 atoms, 320 k-points, bands at 98 k-points): 19 s on 4 vCPUs (AMD EPYC).", "r²SCAN single point with band energies, 4 runs (8 atoms, 320 k-points): from 14 s (bands at 268 k-points) to 16 s (bands at 320 k-points) on 16 vCPUs (AMD EPYC), summing to 60 s.", "BoltzTraP2, band interpolation and Boltzmann transport, 3 runs (8 atoms, 4 bands): from 7 s (98 irreducible k-points) to 9 s (645 irreducible k-points) on 4 vCPUs (AMD EPYC), summing to 24 s.", "Together these used 19 vCPU-minutes."]}}